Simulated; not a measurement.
{"formula": "TiFeRhAl", "space_group": "F-43m", "property": "point defect", "of": {"defect": "Al vacancy"}, "method": {"name": "DD-RSH-CAM supercell at one k-point, with the atoms held where r²SCAN left them after a search in PBEsol, and corrected for its size", "program": "VASP 6.6.1, with our DFT code for the band gap and the permittivities, and pydefect 0.10.1 for the correction"}, "notes": ["The remaining notes are on the crystal's structure and ground state.", "In an intermetallic compound, boride, carbide or silicide of a transition metal, the gap in r²SCAN can be too wide as well as too narrow."], "caution": "Some of these results are doubtful; see the notes after them.", "values": {"stable_charges": null, "transition_levels": null}, "structure": {"cell": {"a": 5.924}, "sites": [["Ti", "4a", 0, 0, 0], ["Fe", "4c", 0.25, 0.25, 0.25], ["Rh", "4d", 0.75, 0.75, 0.75], ["Al", "4b", 0.5, 0.5, 0.5]], "relaxed_in": "r²SCAN", "starting_structure": "a calculated one from the Open Quantum Materials Database"}, "ground_state": {"method": "r²SCAN", "program": "our DFT code", "energy_above_hull_meV_per_atom": 0, "magnetic_order": "none"}, "notes_on_the_results": {"notes": ["Charges from +3 to −3 were calculated, in a supercell of 64 atoms whose images lie 10.3 Å apart. There, at one mean-value k-point, away from Γ, VASP relaxed ten defect structures with PBEsol, and then, with r²SCAN, the best at each charge that the defect held. A relaxation stops, often at its first step in the second functional, once it is predicted to gain under 4 meV more in the first or 8 meV in the second, and that gain is counted. One that runs out of steps may have up to 50 meV left. The size correction (after Kumagai and Oba) uses a static permittivity of 54. Across a direct gap of only 0.40 eV that permittivity may be too large, and so the correction too small.", "VASP then ran DD-RSH-CAM on two of the defect's structures and on the perfect cell, with the atoms held. Those are the states that were stable in r²SCAN or might become so, and the hybrid hasn't tested any other charge. The valence-band top is the perfect cell's highest level, moved by r²SCAN's step from its k-point to the true top, and the gap of 1.3 eV is DD-RSH-CAM's by our DFT code. DD-RSH-CAM's share of exact exchange falls from 100% at short range to 3% at long range, which is the inverse of the crystal's electronic permittivity, and is half way between at 0.3 Å. Where a band edge is made of d levels whose shell isn't full, DD-RSH-CAM's gap can be far too wide: by 1 to 3 eV in the monoxides from MnO to NiO (Liu et al., 2020, J. Phys.: Condens. Matter 32, 015502). In our tests it is 0.7 eV too wide in TiO₂, whose shell is empty, and in LiCoO₂, whose cobalt has no moment, it is 6.5 eV where HSE06 gives 4.2.", "Its levels in DD-RSH-CAM aren't settled, since not every run finished soundly.", "Counting from the valence-band top, the study from r²SCAN's energies, in HSE06's gap of 1.3 eV, has (0/−1) not settled; (−1/−2) not settled; (−2/−3) not settled. Not all of that study's levels are settled.", "These further numbers aren't settled. DD-RSH-CAM has only a state at a charge of −3, and so no level."], "on_the_method": {"known_error": "This sort of defect wasn't checked systematically, but donors' levels deeper than 0.1 eV were 0.4 eV from measured ones on average, and anion vacancies' 0.2 eV."}}, "run_times": {"this_property": ["Our DFT code, r²SCAN DFPT permittivity and Born charges with their ground state (4 atoms, 9×9×9 k-mesh, 14×14×14 k-mesh for the density and further k-points of its own for the field's response): 60 s on 4 vCPUs (AMD EPYC).", "Our DFT code, RPA@r²SCAN dielectric matrix at one q-point with its ground state (4 atoms, 2×2×2 k-mesh, 467 empty bands, 150 eV screening cutoff): 4 s on 4 vCPUs (Intel Xeon).", "Our DFT code, DD-RSH-CAM single point (4 atoms, 7×7×7 k-mesh): 32 s on 16 vCPUs (Intel Xeon).", "Our DFT code, DD-RSH-CAM's screened stand-in single point with band energies (4 atoms, 7×7×7 k-mesh, bands at 3 k-points): 44 s on 16 vCPUs (Intel Xeon).", "Our DFT code, r²SCAN single point (4 atoms, 6×6×6 k-mesh): 3 s on 4 vCPUs (AMD EPYC).", "Our DFT code, HSE06 single point with band energies (4 atoms, 7×7×7 k-mesh, bands at 3 k-points): 51 s on 16 vCPUs (Intel Xeon).", "Our DFT code, r²SCAN single point with band energies (4 atoms, 7×7×7 k-mesh, bands at 4 k-points): 7 s on 4 vCPUs (Intel Xeon).", "Our DFT code, r²SCAN DFPT Γ-point phonons, permittivity and Born charges with their ground state (4 atoms, 9×9×9 k-mesh, 14×14×14 k-mesh for the density and further k-points of its own for the field's response): 73 s on 4 vCPUs (AMD EPYC).", "pydefect, finite-size charge corrections, 12 runs: 1 to 2 s each on 4 vCPUs (AMD EPYC), summing to 23 s.", "Its runs, timed or not, include those on the perfect crystal, and the semilocal search for the defect's structures."]}}